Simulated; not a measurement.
{"formula": "Mg5Ga6", "space_group": "P6_3/mcm", "property": "electric field gradients and quadrupole couplings", "method": {"name": "r²SCAN", "program": "dft", "known_error": "In our tests on 74 crystals, 83 quadrupole couplings of various elements lay typically 10% from the measured ones, and within 25% four times in five, though small ones can be far off."}, "notes": ["The gradients are for atoms at rest. Vzz is the tensor's principal value of largest size. A coupling is the size of eQVzz/h, for the isotope's tabulated quadrupole moment Q (Stone, IAEA, INDC(NDS)-0833, 2021). A site's number counts its element's sites in the structure's order."], "caution": "Some of these results are doubtful; see the notes after them.", "values": {"sites": {"Mg1": {"Vzz_1e21_V_per_m2": -0.01}, "Mg2": {"Vzz_1e21_V_per_m2": -0.91, "asymmetry": 0.52, "isotope": "25Mg", "quadrupole_coupling_size_MHz": 4.4, "highest_NQR_line_MHz": 1.26}, "Ga": {"Vzz_1e21_V_per_m2": 4.96, "asymmetry": 0.87, "Vzz_axis": "along c", "isotope": "69Ga", "quadrupole_coupling_size_MHz": 20.5, "highest_NQR_line_MHz": 11.5}}}, "structure": {"cell": {"a": 6.567, "c": 11.379}, "sites": [["Mg", "4d", "1/3", "2/3", 0], ["Mg", "6g", 0.4259, 0, 0.25], ["Ga", "12k", 0.2304, 0, 0.6071]], "relaxed_in": "r²SCAN", "starting_structure": "a guess, made by putting other elements into another crystal's structure, and relaxing or resizing it with learned potentials"}, "ground_state": {"method": "r²SCAN", "program": "dft", "energy_above_hull_meV_per_atom": 68, "magnetic_order": "none"}, "notes_on_the_results": {"notes": ["By Löwdin's projections, Ga's p orbital along the axis of Vzz holds 0.76 electrons, and the two across it 0.96 each on average. These counts move charge from anions to cations, so they compare only between sites with like neighbours, and to about 0.03 electron. In our tests such counts followed large changes of a gradient, but not always those of about 10%.", "At Mg1 and Mg2, a coarser mesh of k-points may change the gradient by up to a quarter, or by 0.04 × 10²¹ V/m² where it is small.", "At Mg1 the asymmetry comes out as 0.00, and 25Mg's coupling and highest NQR line as 0.041 and 0.012 MHz. Only Vzz is given as a value, and it shows only that the gradient is near zero, since in a metal so small a one may be mostly the k-mesh's noise.", "Where the asymmetry is near 1, Vzz's sign and axis say little.", "The remaining notes are on the crystal's structure and ground state.", "Another structure of this formula, one from Alexandria in space group Cmmm, lies 36 meV per atom below the crystal."]}, "run_times": {"this_property": ["r²SCAN single point with electric field gradients, 2 runs (22 atoms): 12 s (320 k-points) and 26 s (600 k-points) on 16 vCPUs (Intel Xeon).", "r²SCAN single point (22 atoms, 320 k-points): 21 s on 16 vCPUs (Intel Xeon).", "Together these used 16 vCPU-minutes."]}}